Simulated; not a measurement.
{"material": "amorphous SiO₂/largely crystalline HfO₂ with an oxide layer of 75% Lu and 25% Rb", "family": "dipole layers between amorphous silica and largely crystalline hafnia", "design": {"dopant": "Rb", "codopant": "Lu", "share": 75}, "added_cations_1e14_per_cm2": {"Lu": 5.44, "Rb": 1.81}, "method": "Learned potentials made this structure. NEP89 quenched the two films, and PET-MAD relaxed them, and then, with every mass set to 25 u, melted the middle of the stack at 5000 K, held it at 3200 K for 4.5 ps, cooled it to 1400 K in 9 ps and then to 100 K, and relaxed it. r²SCAN at 500 eV (PAW, Γ point, dipole correction) then relaxed it for up to 12 steps, towards 0.12 eV/Å. Atoms tagged 0 stayed where the potentials put them, and those tagged 2 moved as one body. The undoped stacks' and crystalline oxides' values were calculated beforehand in the DFT code, with the same PAW files. A threshold shift is the vacuum step of a blank, which is the same stack with a layer of HfO₂, less this stack's.", "check_against_measurements": "This method missed its check: for six elements, differences between mean shifts were 0.32 V off, where 0.25 was allowed and predicting no change gives 0.44. That supports a large change's direction, and not its size. The other quantities are unchecked. No measured shift was compared for Lu. No measured shift was compared for Rb.", "limits": "There is no silicon channel, gate metal or fixed charge, and the layer was put at the interface by hand. The potentials have no explicit long-range electrostatics. PET-MAD's energies favour large dipoles more than r²SCAN's do, so it probably exaggerates differences between layers. The slab's free faces can set its gap. The melt's height is fixed by an assumed volume for each oxide, which the added thickness mostly repeats.", "note": "This is one small glass. Its step scatters from glass to glass by 0.6 to 1.2 V, depending on the layer, so only the mean of many is a prediction. A state's shares are as the DFT code divides it among the atoms, and another division would give other shares.", "zero_of_the_shifts": "The blank only adds HfO₂ to HfO₂, which should shift nothing, yet its vacuum step lies 0.26 ± 0.05 V from that of the stack with no layer, for an unknown cause. So the zero of these shifts is unsure by about that much, and those from the blank were mostly more negative than the measured ones.", "threshold_shift_of_all_cells_V": {"mean": -0.663, "standard_error": 0.092, "cells": 127, "mean_from_the_stack_with_no_layer": -0.401}, "r2SCAN": {"vacuum_step_hafnia_less_silica_eV": -0.585, "slab_gap_eV": 4.081, "highest_filled_state_shares": {"O": 0.93, "Si": 0.0, "Hf": 0.07, "Rb": 0.0, "Lu": 0.0}, "lowest_empty_state_shares": {"O": 0.63, "Si": 0.07, "Hf": 0.1, "Rb": 0.04, "Lu": 0.17}, "threshold_shift_V": -0.876, "largest_force_left_eV_per_angstrom": 0.104, "dopants": {"Lu": {"effective_coordination_number": 4.86, "oxygen_bond_angstrom": 2.175, "share_of_its_oxygens_on_Si": 0.5, "share_of_its_oxygens_on_Hf": 0.5}, "Rb": {"effective_coordination_number": 5.87, "oxygen_bond_angstrom": 3.061, "share_of_its_oxygens_on_Si": 0.45, "share_of_its_oxygens_on_Hf": 0.55}}, "Si_O_Si_bridges": 41, "oxygens_on_one_Si": 14, "O_O_bonds": 0}, "structure_from_the_learned_potentials": {"cell_angstrom": [10.5, 10.5, 29.0], "elements": "O Si O O O O O O O O O O O Si Si Si O O Si Si O O O O Si Si O Si Si O Si O Si O O O O Si O Si Si O O O Si O O O O O Si O O O O O O O Si O Si O Si O O Si Si Si Si O O O Hf O O Hf Hf O O O O O O O O O O O O Hf O O O Hf O Hf O O O O O O Hf O Hf O O Hf Hf Hf O O Hf O O O Hf Hf O O O O Hf O Hf Hf O Hf O Hf O Hf O O Hf Hf O O O Hf O O O Hf O O O Rb Lu Lu Lu O O O O Lu O Rb Lu Lu O O", "tags": "011001110001000011001101111100011001001110000010100101100001111000110011111211222221112122211112112122211122112122221122112121221122211222111212111111111111111111", "positions_angstrom": [[9.02, 7.674, 6.016], [9.962, 7.777, 11.382], [4.758, 10.217, 10.493], [6.569, 7.898, 8.625], [5.704, 0.952, 7.667], [4.198, 5.374, 15.208], [1.468, 4.433, 17.968], [1.596, 3.821, 10.437], [7.184, 9.766, 6.078], [5.627, 4.313, 5.449], [6.888, 3.154, 7.334], [0.07, 4.082, 12.561], [9.786, 10.264, 5.975], [10.114, 6.482, 6.354], [3.222, 9.884, 6.296], [6.782, 3.162, 5.706], [10.169, 9.183, 12.09], [9.864, 6.637, 12.575], [4.653, 4.762, 6.715], [9.652, 3.538, 5.99], [5.67, 5.95, 10.312], [0.704, 7.286, 10.433], [3.261, 10.345, 7.848], [5.929, 2.117, 9.702], [5.195, 4.759, 11.302], [1.989, 7.905, 9.679], [1.69, 9.551, 9.731], [0.227, 5.521, 13.407], [9.175, 4.836, 8.612], [6.327, 1.685, 5.215], [5.993, 0.391, 6.143], [7.261, 10.176, 10.048], [3.335, 7.522, 19.116], [0.166, 2.249, 5.848], [3.303, 5.57, 6.291], [10.381, 1.918, 11.289], [5.41, 5.811, 7.681], [2.508, 6.942, 6.708], [2.698, 1.563, 9.825], [6.499, 2.617, 12.903], [7.785, 8.801, 9.347], [2.224, 7.022, 8.3], [3.272, 8.268, 6.215], [9.987, 6.098, 7.946], [8.67, 9.215, 6.506], [1.891, 0.118, 5.674], [8.586, 7.891, 10.456], [4.352, 3.371, 7.552], [6.283, 1.177, 12.058], [10.084, 5.055, 5.543], [0.534, 0.724, 6.378], [9.628, 4.313, 10.068], [1.067, 7.062, 5.996], [7.842, 2.502, 13.771], [6.464, 3.882, 11.859], [8.748, 9.251, 8.127], [8.274, 3.358, 5.134], [9.363, 3.619, 7.573], [5.638, 2.512, 8.14], [4.166, 3.779, 10.483], [6.068, 0.681, 10.506], [1.801, 5.804, 13.646], [0.121, 3.472, 11.017], [4.597, 10.316, 5.575], [0.81, 0.624, 8.007], [6.348, 6.304, 8.881], [2.862, 2.882, 10.797], [4.014, 9.129, 11.468], [2.168, 0.381, 8.897], [7.698, 5.417, 8.876], [4.37, 5.333, 12.554], [3.328, 7.893, 10.606], [0.251, 8.269, 18.213], [8.909, 9.278, 18.143], [0.538, 0.886, 14.179], [1.898, 0.906, 23.433], [2.347, 0.372, 19.328], [6.903, 6.16, 19.603], [3.647, 7.305, 23.865], [3.646, 10.112, 23.806], [7.145, 10.114, 23.813], [7.148, 2.055, 23.864], [3.647, 4.863, 23.811], [7.12, 0.883, 19.356], [7.126, 3.678, 20.206], [9.318, 6.65, 18.774], [8.887, 4.909, 21.857], [8.997, 4.061, 17.966], [8.896, 7.63, 22.05], [8.896, 0.908, 23.436], [5.396, 10.157, 21.852], [5.303, 4.616, 17.774], [2.922, 9.966, 15.31], [5.219, 6.242, 16.617], [0.016, 9.068, 20.192], [1.897, 6.157, 23.438], [3.583, 3.762, 20.177], [5.547, 0.142, 15.218], [8.886, 10.158, 21.852], [10.373, 1.303, 19.458], [7.145, 4.865, 23.819], [5.396, 4.909, 21.856], [5.398, 0.908, 23.437], [10.359, 2.172, 16.319], [5.449, 10.355, 19.626], [7.161, 8.94, 20.252], [3.647, 2.053, 23.863], [0.148, 3.494, 22.338], [1.589, 0.85, 16.066], [2.051, 5.006, 19.731], [1.895, 4.905, 21.855], [0.005, 7.415, 16.475], [3.649, 8.743, 22.335], [1.898, 2.378, 22.046], [5.397, 7.63, 22.052], [1.894, 10.154, 21.85], [4.593, 9.453, 16.42], [8.668, 4.962, 19.755], [0.145, 10.112, 23.803], [0.148, 7.305, 23.863], [3.91, 1.035, 20.238], [1.96, 1.777, 17.931], [0.148, 8.742, 22.334], [2.817, 2.142, 15.152], [7.147, 3.498, 22.34], [8.918, 10.491, 19.802], [7.148, 7.306, 23.866], [3.648, 3.494, 22.337], [0.133, 4.058, 20.157], [0.223, 2.882, 18.198], [0.149, 2.054, 23.862], [8.896, 6.159, 23.441], [5.399, 2.38, 22.052], [6.024, 9.014, 17.919], [7.495, 7.832, 18.569], [5.398, 6.158, 23.441], [8.897, 2.382, 22.049], [0.146, 4.863, 23.809], [4.015, 0.055, 18.026], [5.402, 4.688, 19.733], [3.603, 8.857, 20.001], [1.897, 7.628, 22.048], [1.755, 7.058, 19.106], [7.147, 8.747, 22.338], [9.952, 4.939, 14.736], [2.807, 2.382, 12.332], [7.252, 6.626, 16.774], [6.642, 2.227, 16.81], [9.281, 5.812, 16.597], [0.928, 0.305, 12.202], [4.021, 0.784, 13.9], [5.173, 2.711, 13.831], [3.918, 6.207, 19.843], [3.88, 7.514, 17.586], [1.425, 9.79, 17.674], [3.786, 6.997, 13.736], [5.047, 7.808, 15.264], [7.443, 9.01, 13.773], [3.338, 3.877, 14.014], [9.834, 2.673, 14.275], [4.927, 8.419, 12.566], [2.933, 10.014, 12.327]]}, "structure_after_r2SCAN": {"cell_angstrom": [10.5, 10.5, 29.0], "elements": "O Si O O O O O O O O O O O Si Si Si O O Si Si O O O O Si Si O Si Si O Si O Si O O O O Si O Si Si O O O Si O O O O O Si O O O O O O O Si O Si O Si O O Si Si Si Si O O O Hf O O Hf Hf O O O O O O O O O O O O Hf O O O Hf O Hf O O O O O O Hf O Hf O O Hf Hf Hf O O Hf O O O Hf Hf O O O O Hf O Hf Hf O Hf O Hf O Hf O O Hf Hf O O O Hf O O O Hf O O O Rb Lu Lu Lu O O O O Lu O Rb Lu Lu O O", "tags": "011001110001000011001101111100011001001110000010100101100001111000110011111211222221112122211112112122211122112122221122112121221122211222111212111111111111111111", "positions_angstrom": [[9.02, 7.674, 6.016], [9.913, 7.84, 11.343], [4.698, 10.278, 10.408], [6.569, 7.898, 8.625], [5.704, 0.952, 7.667], [4.153, 5.578, 15.02], [1.076, 4.795, 17.812], [1.555, 3.865, 10.386], [7.184, 9.766, 6.078], [5.627, 4.313, 5.449], [6.888, 3.154, 7.334], [0.055, 4.176, 12.54], [9.786, 10.264, 5.975], [10.114, 6.482, 6.354], [3.222, 9.884, 6.296], [6.782, 3.162, 5.706], [10.14, 9.252, 12.028], [9.761, 6.713, 12.525], [4.653, 4.762, 6.715], [9.652, 3.538, 5.99], [5.632, 5.989, 10.286], [0.662, 7.313, 10.418], [3.261, 10.345, 7.848], [5.939, 2.145, 9.693], [5.106, 4.806, 11.244], [1.965, 7.909, 9.678], [1.686, 9.554, 9.715], [0.127, 5.632, 13.372], [9.175, 4.836, 8.612], [6.327, 1.685, 5.215], [5.993, 0.391, 6.143], [7.227, 10.205, 10.052], [2.99, 7.843, 18.965], [0.166, 2.249, 5.848], [3.303, 5.57, 6.291], [10.333, 1.983, 11.29], [5.41, 5.811, 7.681], [2.508, 6.942, 6.708], [2.662, 1.594, 9.793], [6.351, 2.699, 12.872], [7.752, 8.831, 9.336], [2.224, 7.022, 8.3], [3.272, 8.268, 6.215], [9.987, 6.098, 7.946], [8.67, 9.215, 6.506], [1.891, 0.118, 5.674], [8.547, 7.922, 10.431], [4.352, 3.371, 7.552], [6.143, 1.24, 12.052], [10.084, 5.055, 5.543], [0.534, 0.724, 6.378], [9.589, 4.344, 10.079], [1.067, 7.062, 5.996], [7.68, 2.58, 13.751], [6.377, 3.958, 11.827], [8.748, 9.251, 8.127], [8.274, 3.358, 5.134], [9.363, 3.619, 7.573], [5.638, 2.512, 8.14], [4.131, 3.788, 10.403], [6.027, 0.713, 10.496], [1.694, 5.933, 13.601], [0.1, 3.525, 11.011], [4.597, 10.316, 5.575], [0.81, 0.624, 8.007], [6.348, 6.304, 8.881], [2.816, 2.923, 10.74], [4.013, 9.184, 11.412], [2.168, 0.381, 8.897], [7.698, 5.417, 8.876], [4.197, 5.406, 12.413], [3.29, 7.909, 10.624], [-0.099, 8.598, 18.064], [8.572, 9.614, 17.979], [0.362, 1.029, 14.12], [1.53, 1.272, 23.272], [2.003, 0.678, 19.263], [6.557, 6.484, 19.429], [3.279, 7.671, 23.704], [3.279, 10.478, 23.644], [6.778, 10.48, 23.652], [6.78, 2.421, 23.702], [3.279, 5.228, 23.65], [6.759, 1.224, 19.169], [6.764, 4.017, 20.051], [9.01, 6.955, 18.632], [8.519, 5.275, 21.696], [8.65, 4.342, 17.809], [8.528, 7.996, 21.888], [8.528, 1.274, 23.274], [5.028, 10.523, 21.691], [4.95, 4.919, 17.645], [2.654, 10.234, 15.207], [4.97, 6.539, 16.495], [-0.345, 9.41, 20.03], [1.529, 6.523, 23.276], [3.206, 4.11, 20.013], [5.317, 0.363, 15.168], [8.518, 10.524, 21.69], [9.992, 1.642, 19.337], [6.777, 5.231, 23.658], [5.028, 5.275, 21.695], [5.03, 1.273, 23.276], [10.108, 2.392, 16.22], [5.114, 10.684, 19.472], [6.834, 9.287, 20.092], [3.279, 2.419, 23.702], [-0.22, 3.859, 22.176], [1.365, 1.112, 16.02], [1.685, 5.357, 19.576], [1.527, 5.27, 21.694], [-0.37, 7.773, 16.31], [3.281, 9.108, 22.173], [1.53, 2.744, 21.885], [5.029, 7.996, 21.891], [1.526, 10.519, 21.689], [4.279, 9.703, 16.33], [8.316, 5.263, 19.591], [-0.223, 10.478, 23.642], [-0.22, 7.671, 23.702], [3.57, 1.367, 20.102], [1.647, 2.102, 17.878], [-0.22, 9.108, 22.172], [2.615, 2.389, 15.093], [6.779, 3.864, 22.179], [8.549, 10.826, 19.643], [6.781, 7.672, 23.705], [3.28, 3.86, 22.176], [-0.221, 4.381, 20.004], [-0.1, 3.182, 18.07], [-0.219, 2.419, 23.701], [8.528, 6.525, 23.279], [5.032, 2.746, 21.89], [5.697, 9.272, 17.799], [7.186, 8.146, 18.431], [5.03, 6.524, 23.28], [8.529, 2.748, 21.888], [-0.222, 5.229, 23.647], [3.689, 0.362, 17.896], [5.036, 5.023, 19.59], [3.233, 9.187, 19.847], [1.529, 7.993, 21.887], [1.409, 7.396, 18.946], [6.779, 9.113, 22.176], [9.808, 5.091, 14.677], [2.728, 2.434, 12.277], [6.987, 6.916, 16.615], [6.299, 2.592, 16.646], [9.023, 6.084, 16.466], [0.876, 0.374, 12.204], [3.824, 0.981, 13.832], [5.018, 2.87, 13.77], [3.569, 6.546, 19.714], [3.563, 7.797, 17.449], [1.125, 10.095, 17.569], [3.677, 7.158, 13.549], [4.722, 8.08, 15.149], [7.351, 9.268, 13.925], [3.169, 4.072, 13.945], [9.673, 2.812, 14.186], [5.004, 8.473, 12.43], [2.908, 10.012, 12.305]]}, "run_times": ["melt and quench of 2 cells with the learned potential PET-MAD, 64 runs (162 atoms): 2,003 to 5,338 s each on 4 vCPUs (AMD EPYC, Intel Xeon).", "r²SCAN relaxation, 128 runs (162 atoms): 145 to 901 s each on 16 vCPUs (AMD EPYC, Intel Xeon).", "HSE06 single point, 4 runs (162 atoms): 586 to 920 s each on 16 vCPUs (AMD EPYC, Intel Xeon)."]}